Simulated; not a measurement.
{"formula": "SnGe3O8", "space_group": "Immm", "property": "point defect", "of": {"defect": "Sb on Ge's site", "site": ["Ge", "4f", 0.2527, 0.5, 0]}, "method": {"name": "r²SCAN supercell at one k-point, searched from several starting structures in PBEsol, relaxed in VASP, given its energies by single points in our DFT code, corrected for its size, and set against HSE06's band edges, with VASP's changes of energy in a larger supercell of 252 atoms", "program": "VASP 6.6.1 for the supercells' structures, with our DFT code for their energies, our DFT code for the band edges and the permittivity, and pydefect 0.10.1 for the correction", "known_error": "Twenty donors' levels were 0.15 eV from measured ones on average, but the seven deeper than 0.1 eV were 0.4 off and the worst 1.4; formation energies were 0.5 eV off for Schottky and Frenkel pairs, nearly all in halides, and a like calculation of neutral oxygen vacancies was 0.8 eV off; those tests had no larger supercell. All those tests but the oxygen vacancies' had VASP's energies for the supercells, and not our DFT code's. The cells weren't relaxed again in our DFT code, which would usually change the energies only slightly."}, "notes": ["Only the nearest neighbours are listed, so longer bonds may be left out. An element's sites are numbered in the order in which the structure lists them. HSE06 often makes so wide a gap too narrow, by a few tenths of an eV or, in the widest, by over 2 eV, so levels may lie further from one edge or both than is given, and one just inside the true gap may be missed. The edges' error also passes into the formation energies of charged states, and of those with a shallow or localised carrier.", "The remaining notes are on the crystal's structure and ground state.", "The gap of an oxide of Zn, Cd, In or tetravalent Sn in r²SCAN is often half the real one."], "caution": "Some of these results are doubtful; see the notes after them.", "structure": {"cell": {"a": 5.914, "b": 6.322, "c": 6.424}, "sites": [["Sn", "2a", 0, 0, 0], ["Ge", "2b", 0, 0.5, 0.5], ["Ge", "4f", 0.2527, 0.5, 0], ["O", "4i", 0, 0, 0.3144], ["O", "4j", 0.5, 0, 0.3107], ["O", "8n", 0.2667, 0.1998, 0]], "relaxed_in": "r²SCAN", "starting_structure": "an ordered model of a disordered alloy, made by putting other elements into a structure from the Materials Project or the Crystallography Open Database and relaxing it with the learned potential PET-OMat"}, "values": {"host_band_gap_eV": 3.28, "stable_charges": [1, 0], "further_charges_may_be_stable": true, "transition_levels": [{"charges": "+1/0", "above_valence_band_eV": 3.26, "below_conduction_band_eV": 0.02, "kind": "shallow donor"}], "formation_energy_with_fermi_level_at_valence_band_top_eV": {"+1": -2.42, "0": 0.84}, "formation_energy_with_fermi_level_in_mid_gap_eV": -0.78, "growth_for_these_energies": {"favours_the_defect": "most", "chemical_potentials_from_elements_at_0_K_eV": {"Sb": -2.3, "Ge": -3.25}, "in_equilibrium_with": ["the phases into which the crystal would decompose, in its place", "solid SnO₂ from the Materials Project", "solid SbO₂ from the Materials Project"]}}, "ground_state": {"method": "r²SCAN", "program": "our DFT code", "energy_above_hull_meV_per_atom": 42, "magnetic_order": "none"}, "notes_on_the_results": {"notes": ["Charges from +1 to −1 were calculated, in a supercell of 96 atoms whose images lie 10.8 Å apart. There, at one mean-value k-point, away from Γ, VASP relaxed 19 defect structures with PBEsol, and then, with r²SCAN, the best at each charge that the defect held. A relaxation stops, often at its first step in the second functional, once it is predicted to gain under 4 meV more in the first or 8 meV in the second, and that gain is counted. One that runs out of steps may have up to 50 meV left. The size correction (after Kumagai and Oba) uses a static permittivity of 10.8 to 19.6 by axis. Each of two sites of Ge had its own search through the charges. The numbers here are for the site Ge2, on which the defect costs least in r²SCAN, to within 0.05 eV, at a charge of +1.", "Aligned by the mean electrostatic potential, HSE06's valence-band top lies 0.92 eV below r²SCAN's, and its conduction-band bottom 0.29 eV above r²SCAN's, whose gap is 2.07 eV with the supercell's settings. These values leave out spin–orbit coupling, which hardly changes the ground state's gap. Unless it is said below, a deep level stays put while those edges move, so its depth changes by that edge's shift.", "The formation energies and levels are from single points in our DFT code with r²SCAN, at the same k-point, on the structures that VASP relaxed: the perfect cell's and the defect's at a charge of +1. The elements' energies are our DFT code's too, as the chemical potentials are. The structures, the spins, the orbitals that decide which states count, the band masses and the changes in the larger supercell are VASP's. So are r²SCAN's own gap and band edges above. Any other structure's energy is VASP's, plus the two codes' difference at the nearest of those charges.", "With r²SCAN, VASP also relaxed the states that are stable or nearly so in a larger supercell, of 252 atoms whose images lie 14.1 Å apart, and corrected them likewise. That changed their energies by −0.02 eV at +1. The results include those changes, while the structures and any other state's energy are the first cell's. Counting from the valence-band top, the first cell alone gave (+1/0) shallow, about 0.017 eV from the conduction-band bottom by a hydrogen-like model.", "The level (+1/0) is shallow: no deeper state of its electron was found by a search that began in PBEsol, and a hydrogen-like model with a calculated band mass of 0.25 free-electron masses binds it by roughly 0.017 eV.", "At a charge of +1, it has 6 O at 1.95 to 1.99 Å, where Ge had 6 O at 1.89 to 1.93 Å.", "These energies put the crystal 42 meV per atom above its competing phases of other formulas, so it is taken as level with them, which narrows the chemical potentials' range or fixes them.", "At a charge of −1 the extra electrons spread widely from each of the search's usual starting structures that settled in PBEsol, whose conduction band lies too low. So four distorted starting structures were relaxed again at a k-point where that band lies 0.73 eV higher. None gave a settled structure with those electrons localised in the gap. A DX centre isn't ruled out.", "The levels on the other site are only for information, and are from r²SCAN's energies in the first supercell, counted from HSE06's valence-band top. On Ge1 it costs 0.15 eV more in mid-gap, and has (+1/0) shallow, about 0.017 eV from the conduction-band bottom by a hydrogen-like model.", "O₂ is taken as no richer than at 1000 K and 1 bar, and all else is at 0 K. With the Fermi level less than 2.42 eV above the valence-band top its energy is below zero, so it would form until it had pushed the Fermi level back."]}, "run_times": {"this_property": ["Our DFT code, r²SCAN single point, 3 runs: from 5 s (12 atoms, 72 k-points) to 27 s (96 atoms, 1 k-point) on 4 vCPUs (Intel Xeon), summing to 57 s.", "Our DFT code, HSE06 single point (12 atoms, 108 k-points): 17 s on 16 vCPUs (AMD EPYC).", "Our DFT code, r²SCAN single point with band energies (12 atoms, 192 k-points, bands at 4 k-points): 6 s on 4 vCPUs (AMD EPYC 9R45).", "Our DFT code, r²SCAN DFPT Γ-point phonons, permittivity and Born charges with their ground state (12 atoms, 5×5×5 k-mesh, further k-points of its own for the field's response): 95 s on 4 vCPUs (Intel Xeon 6975P-C).", "pydefect, finite-size charge corrections, 29 runs: 2 to 4 s each on 4 vCPUs, summing to 73 s.", "Its runs, timed or not, include those on the perfect crystal, and any on an element, but not those behind its hull of competing phases."]}}